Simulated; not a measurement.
{"formula": "HfAg3Zn12", "space_group": "P4/mmm", "property": "Bader charges", "method": {"name": "r²SCAN, with Bader's analysis of the density", "program": "our DFT code", "known_error": "In our tests on over 100 crystals, our DFT code's and VASP's mean charges of an element differed by 0.01 e in the median, and by about 0.3 e at most, in perchlorates, where our DFT code's match a calculation with all the electrons."}, "notes": ["Sites are numbered by element in the order of the structure's list, and are given only where an element's atoms differ by 0.05 e or more.", "A Bader charge is not an oxidation state: in a salt it's usually smaller, and in an alloy it also counts how the atoms share the space.", "Our own script averages the atoms' charges, and gives any maximum of the density on a bond between two like atoms of a non-metal or metalloid to those atoms.", "Electrons between the atoms, as in an electride, count as an atom's unless the density has a maximum there.", "The values leave out spin–orbit coupling."], "values": {"mean_charges_e": {"Hf": 1.32, "Ag": -0.37, "Zn": -0.02}, "charges_of_unlike_sites_e": {"Zn1": -0.29, "Zn2": 0.06, "Zn3": 0.06, "Zn4": -0.15, "Zn5": 0.14}, "mean_basin_volumes_Å3": {"Hf": 15.0, "Ag": 17.8, "Zn": 14.5}}, "structure": {"cell": {"a": 4.083, "c": 14.535}, "sites": [["Hf", "1a", 0, 0, 0], ["Ag", "1b", 0, 0, 0.5], ["Ag", "2g", 0, 0, 0.2511], ["Zn", "1c", 0.5, 0.5, 0], ["Zn", "1d", 0.5, 0.5, 0.5], ["Zn", "2h", 0.5, 0.5, 0.26], ["Zn", "4i", 0, 0.5, 0.1316], ["Zn", "4i", 0, 0.5, 0.3774]], "relaxed_in": "r²SCAN", "starting_structure": "a calculated one from the Alexandria database"}, "ground_state": {"method": "r²SCAN", "program": "our DFT code", "energy_above_hull_meV_per_atom": 51, "magnetic_order": "none"}, "run_times": {"this_property": ["Our DFT code, r²SCAN single point with Bader charges (16 atoms, 864 k-points): 15 s on 16 vCPUs (AMD EPYC)."]}}